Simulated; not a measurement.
{"formula": "TiSiO4", "space_group": "F-43m", "property": "point defect", "of": {"defect": "interstitial O"}, "method": {"name": "HSE06 supercell at one k-point, with the atoms held where r²SCAN left them after a search in PBEsol, and corrected for its size", "program": "VASP 6.6.1, with our DFT code for the band gap and the permittivities, and pydefect 0.10.1 for the correction"}, "notes": ["Only its likeliest places were calculated, so a lower one may have been missed.", "The remaining notes are on the crystal's structure and ground state.", "In a wide-gap oxide of Ti, V, Nb, Ta, Mo or W, the gap in r²SCAN is typically 0 to 15% below the measured edge of absorption, by our tests."], "caution": "Some of these results are doubtful; see the notes after them.", "structure": {"cell": {"a": 7.89}, "sites": [["Ti", "4a", 0, 0, 0], ["Si", "4c", 0.25, 0.25, 0.25], ["O", "16e", 0.1316, 0.1316, 0.1316]], "relaxed_in": "r²SCAN", "starting_structure": "a calculated one from the Alexandria database"}, "values": {"stable_charges": null, "transition_levels": null}, "ground_state": {"method": "r²SCAN", "program": "our DFT code", "energy_above_hull_meV_per_atom": 85, "magnetic_order": "none"}, "notes_on_the_results": {"notes": ["Charges from +2 to −2 were calculated, in a supercell of 48 atoms whose images lie 11.2 Å apart. There, at one mean-value k-point, away from Γ, VASP relaxed 18 defect structures with PBEsol, and then, with r²SCAN, the best at each charge that the defect held. A relaxation stops, often at its first step in the second functional, once it is predicted to gain under 4 meV more in the first or 8 meV in the second, and that gain is counted. One that runs out of steps may have up to 50 meV left. The size correction (after Kumagai and Oba) uses a static permittivity of 4.7.", "VASP then ran HSE06 on five of the defect's structures and on the perfect cell, with the atoms held. Those are the states that were stable in r²SCAN or might become so, and the hybrid hasn't tested any other charge. The valence-band top is the perfect cell's highest level, moved by r²SCAN's step from its k-point to the true top, and the gap of 5.9 eV is HSE06's by our DFT code.", "Its levels in HSE06 aren't settled, since not every run finished soundly.", "Counting from the valence-band top, the study from r²SCAN's energies, in the same gap, has (+1/0) at 1.01 eV; (0/−1) at 3.36 eV; (−1/−2) at 4.00 eV.", "These further numbers aren't settled. By HSE06's own states, at +1, 0, −1 and −2, (+1/0) lies 1.10 eV above the valence-band top, (0/−1) lies 2.30 eV below the conduction-band bottom and (−1/−2) lies 1.79 eV below the conduction-band bottom."], "on_the_method": {"known_error": "This sort of defect wasn't checked systematically, but donors' levels deeper than 0.1 eV were 0.3 eV from measured ones on average, and anion vacancies' 0.5 eV."}}, "run_times": {"this_property": ["Our DFT code, r²SCAN single point (6 atoms, 4×4×4 k-mesh): 4 s on 4 vCPUs (AMD EPYC).", "Our DFT code, HSE06 single point (6 atoms, 4×4×4 k-mesh): 13 s on 16 vCPUs (AMD EPYC).", "Our DFT code, r²SCAN single point with band energies (6 atoms, 6×6×6 k-mesh, bands at 4 k-points): 5 s on 4 vCPUs (AMD EPYC).", "Our DFT code, r²SCAN DFPT Γ-point phonons, permittivity and Born charges with their ground state (6 atoms, 4×4×4 k-mesh, further k-points of its own for the field's response): 20 s on 4 vCPUs (AMD EPYC).", "pydefect, finite-size charge corrections, 18 runs: 2 to 3 s each on 4 vCPUs (AMD EPYC), summing to 38 s.", "Its runs, timed or not, include those on the perfect crystal, and the semilocal search for the defect's structures."]}}